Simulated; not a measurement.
{"formula": "Fe2RhSi", "space_group": "P4mm", "property": "Bader charges", "method": {"name": "r²SCAN, with Bader's analysis of the density", "program": "our DFT code", "known_error": "In our tests on over 100 crystals, our DFT code's and VASP's mean charges of an element differed by 0.01 e in the median, and by about 0.3 e at most, in perchlorates, where our DFT code's match a calculation with all the electrons."}, "notes": ["Sites are numbered by element in the order of the structure's list, and are given only where an element's atoms differ by 0.05 e or more.", "A Bader charge is not an oxidation state: in a salt it's usually smaller, and in an alloy it also counts how the atoms share the space.", "Our own script averages the atoms' charges, and gives any maximum of the density on a bond between two like atoms of a non-metal or metalloid to those atoms.", "Electrons between the atoms, as in an electride, count as an atom's unless the density has a maximum there.", "The remaining notes are on the crystal's structure and ground state.", "r²SCAN puts the magnetic metals Cr, Fe and Co too low in energy beside many of their compounds, so one that has been made can seem unstable, most of all where that element is among its competing phases.", "r²SCAN can give a metal moments that are too large, or that the real one lacks, and can choose the wrong order."], "structure": {"cell": {"a": 2.895, "c": 5.718}, "sites": [["Fe", "1a", 0, 0, 0], ["Fe", "1b", 0.5, 0.5, 0.2296], ["Rh", "1a", 0, 0, 0.5218], ["Si", "1b", 0.5, 0.5, 0.7706]], "relaxed_in": "r²SCAN", "starting_structure": "a calculated one from the Alexandria database"}, "values": {"mean_charges_e": {"Fe": 0.16, "Rh": -0.82, "Si": 0.5}, "charges_of_unlike_sites_e": {"Fe1": -0.09, "Fe2": 0.41}, "mean_basin_volumes_Å3": {"Fe": 10.8, "Rh": 15.8, "Si": 10.5}}, "ground_state": {"method": "r²SCAN", "program": "our DFT code", "energy_above_hull_meV_per_atom": 92, "magnetic_order": "ferromagnetic"}, "notes_on_the_results": {"notes": ["The remaining notes are on the crystal's structure and ground state.", "The crystal lies 92 meV per atom above another structure of this formula, one from our own calculations in space group P4/nmm."]}, "run_times": {"this_property": ["Our DFT code, r²SCAN single point with Bader charges (4 atoms, 4,096 k-points, spin-polarised): 3.4 min on 4 vCPUs (Intel Xeon)."]}}